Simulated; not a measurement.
{"formula": "MnBPO", "space_group": "Pmc2_1", "property": "infrared spectrum", "method": {"name": "r²SCAN+U (U = 1.7 eV on Mn), from the harmonic vibrations at Γ and the Born charges, with those charges from Berry phases, and with the electronic permittivity in HSE06", "program": "dft", "known_error": "In our tests of r²SCAN on 200 measured infrared and Raman lines of 41 crystals, half of the frequencies were within 1.6% and nine in ten within 7%, soft ones worst, but no intensity was compared with a measurement; none of those tests was on a magnet or was in r²SCAN+U."}, "notes": ["By symmetry, the optical modes are 4A2, seen in Raman spectra alone; and 7A1 + 3B1 + 7B2, seen in both Raman and infrared spectra.", "Only a few kinds of bond are examined in naming a mode's motion, so it may also stretch others.", "The lines are at their harmonic, transverse frequencies. Stability away from Γ wasn't calculated. Intensities are areas, averaged over directions and for a mole of the formula as it's written. A relative one has the largest as 100, and is null where symmetry forbids the line. Brackets give the direction of the field that is absorbed. Only the main shares of the kinetic energy are given.", "HSE06, or a U, can also open a gap in a crystal that is really a metal, and an insulator's response then doesn't apply to it.", "The remaining notes are on the crystal's structure and ground state.", "r²SCAN can give a metal moments that are too large, or that the real one lacks, and can choose the wrong order."], "caution": "Some of these results are doubtful; see the notes after them.", "values": {"infrared_active_lines": 17, "strongest_line_cm-1": 945, "its_intensity_km_per_mol": 1343, "total_intensity_km_per_mol": 3883, "highest_polar_longitudinal_frequency_cm-1": 1043, "lines": [{"frequency_cm-1": 50, "symmetry": "A2", "relative_intensity": null, "raman_active": true, "kinetic_energy": "Mn 95%"}, {"frequency_cm-1": 97, "symmetry": "B1 (∥ a)", "relative_intensity": 5, "raman_active": true, "kinetic_energy": "Mn 51%, P 30%"}, {"frequency_cm-1": 132, "symmetry": "A1 (∥ c)", "relative_intensity": 0, "raman_active": true, "kinetic_energy": "Mn 93%"}, {"frequency_cm-1": 144, "symmetry": "B2 (∥ b)", "relative_intensity": 0, "raman_active": true, "kinetic_energy": "Mn 75%, P 24%"}, {"frequency_cm-1": 183, "symmetry": "A2", "relative_intensity": null, "raman_active": true, "kinetic_energy": "P 86%"}, {"frequency_cm-1": 184, "symmetry": "B2 (∥ b)", "relative_intensity": 19, "raman_active": true, "kinetic_energy": "Mn 51%, P 23%, O 18%"}, {"frequency_cm-1": 243, "symmetry": "A1 (∥ c)", "relative_intensity": 7, "raman_active": true, "kinetic_energy": "O 41%, Mn 25%, P 18%"}, {"frequency_cm-1": 308, "symmetry": "A1 (∥ c)", "relative_intensity": 4, "raman_active": true, "kinetic_energy": "P 53%, Mn 21%"}, {"frequency_cm-1": 345, "symmetry": "A2", "relative_intensity": null, "raman_active": true, "kinetic_energy": "O 100%"}, {"frequency_cm-1": 352, "symmetry": "B1 (∥ a)", "relative_intensity": 0, "raman_active": true, "kinetic_energy": "O 68%, P 31%"}, {"frequency_cm-1": 411, "symmetry": "B2 (∥ b)", "relative_intensity": 0, "raman_active": true, "kinetic_energy": "P 70%, Mn 23%"}, {"frequency_cm-1": 443, "symmetry": "A1 (∥ c)", "relative_intensity": 7, "raman_active": true, "kinetic_energy": "P 71%"}, {"frequency_cm-1": 444, "symmetry": "B2 (∥ b)", "relative_intensity": 0, "raman_active": true, "kinetic_energy": "O 50%, P 41%"}, {"frequency_cm-1": 481, "symmetry": "A1 (∥ c)", "relative_intensity": 20, "raman_active": true, "kinetic_energy": "O 50%, B 31%, P 18%"}, {"frequency_cm-1": 601, "symmetry": "A2", "relative_intensity": null, "raman_active": true, "kinetic_energy": "B 90%"}, {"frequency_cm-1": 613, "symmetry": "B1 (∥ a)", "relative_intensity": 59, "raman_active": true, "kinetic_energy": "B 80%"}, {"frequency_cm-1": 638, "symmetry": "B2 (∥ b)", "relative_intensity": 2, "raman_active": true, "kinetic_energy": "O 67%, B 23%", "motion": "stretches B–O"}, {"frequency_cm-1": 692, "symmetry": "B2 (∥ b)", "relative_intensity": 8, "raman_active": true, "kinetic_energy": "B 84%"}, {"frequency_cm-1": 699, "symmetry": "A1 (∥ c)", "relative_intensity": 47, "raman_active": true, "kinetic_energy": "B 49%, O 46%", "motion": "stretches B–O"}, {"frequency_cm-1": 814, "symmetry": "A1 (∥ c)", "relative_intensity": 9, "raman_active": true, "kinetic_energy": "B 78%, O 20%", "motion": "stretches B–O"}, {"frequency_cm-1": 945, "symmetry": "B2 (∥ b)", "relative_intensity": 100, "raman_active": true, "kinetic_energy": "B 65%, O 34%", "motion": "stretches B–O"}]}, "structure": {"cell": {"a": 3.309, "b": 6.489, "c": 4.649}, "sites": [["Mn", "2a", 0, 0.1471, 0], ["B", "2b", 0.5, 0.3999, 0.4023], ["P", "2a", 0, 0.2335, 0.5047], ["O", "2b", 0.5, 0.4098, 0.0722]], "relaxed_in": "r²SCAN", "starting_structure": "a calculated one from the Open Quantum Materials Database"}, "ground_state": {"method": "r²SCAN", "program": "dft", "energy_above_hull_meV_per_atom": 398, "magnetic_order": "antiferromagnetic"}, "notes_on_the_results": {"notes": ["In r²SCAN the gap is under 0.3 eV, so the crystal was relaxed again in r²SCAN+U, with a U of 1.7 eV on Mn. These results are for that crystal, and the structure that is given is the one from which it began. The new cell is 2.4% larger, and its gap on the k-mesh is 0.37 eV. In our tests HSE06's electronic permittivity was 5% below the measured one in MnO, and 7 to 25% below PBEsol+U's in four oxides.", "The Born charges, as means over directions and each element's atoms, are 2.22 for Mn, 2.43 for B, −1.94 for P and −2.72 for O. A line's dipole needn't follow from the mean Born charges, since their principal values run from 1.45 to 2.87 for Mn, from −2.25 to −1.49 for P and from −4.35 to −1.58 for O.", "In this method a strain lowers the structure's energy, so it is mechanically unstable, and these values are for it undistorted.", "The crystal has no gap in r²SCAN, and a separate run found one of 0.51 eV in HSE06.", "The remaining notes are on the crystal's structure and ground state.", "The ground state's bands, in r²SCAN, touch or overlap only slightly, and that functional can close a real gap."]}, "run_times": {"this_property": ["r²SCAN+U single point, 4 runs (16 atoms, spin-polarised): from 8 s (24 k-points, light settings) to 15 s (48 k-points) on 4 vCPUs (AMD EPYC), summing to 49 s.", "r²SCAN+U single point (16 atoms, 192 k-points, spin-polarised): 12 s on 16 vCPUs (AMD EPYC).", "r²SCAN+U search for the lowest filling of the orbitals, 2 runs (16 atoms, spin-polarised, light settings): 15 s (24 k-points) and 16 s (3×3×3 k-mesh) on 4 vCPUs (AMD EPYC).", "r²SCAN+U relaxation (16 atoms, 120 k-points, spin-polarised, 7 steps): 17 s on 16 vCPUs (AMD EPYC).", "r²SCAN+U single point with band energies, 3 runs (16 atoms, 192 k-points, spin-polarised): from 12 s (bands at 18 k-points) to 33 s (bands at 119 k-points) on 16 vCPUs (AMD EPYC), summing to 57 s.", "r²SCAN+U finite-difference Γ-point phonons with their ground state (16 atoms, 120 k-points, spin-polarised): 3.0 min on 16 vCPUs (AMD EPYC).", "r²SCAN+U single point with Berry-phase polarisation, 17 runs (16 atoms, 288 k-points, spin-polarised): 16 to 50 s each on 16 vCPUs (AMD EPYC), summing to 11 min.", "HSE06 single point (16 atoms, 48 k-points, spin-polarised): 3.3 min on 16 vCPUs (AMD EPYC).", "HSE06 DFPT permittivity and Born charges with their ground state (16 atoms, 48 k-points, further k-points of its own for the field's response, spin-polarised): 8.2 min on 32 vCPUs (AMD EPYC).", "Together these used 9.4 vCPU-hours."]}}